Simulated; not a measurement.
{"what": "Modifying a surface, as before an etch: added Br, on bare Ag(100)", "coverage": "24 Br atoms in the cell, which is 18.1 per nm², or 3/2 for each (1×1) cell of the unreconstructed face", "series": "The coverage changes, through 1, 4, 8, 12, 16 and 24 in the cell.", "method": "Plane-wave PAW DFT in our DFT code, with a smooth cutoff centred on 570 eV, a Γ-centred 3×3 mesh, a dipole correction, and Gaussian smearing of 0.2 eV, extrapolated to zero. Slabs and gases were relaxed in r²SCAN+rVV10. RPBE and rev-vdW-DF2 are single points on the r²SCAN+rVV10 structures and lattice, and of those only rev-vdW-DF2 has dispersion. The cell keeps the untreated lattice, so a modified layer can be strained. Energies have no zero-point, thermal or spin–orbit terms, and none is a barrier. Each slab's energy had a search for lower electronic states, spin-polarised ones included. Each gas is the lowest of a few shapes, in each functional's own lowest spin, which needn't be the measured ground state.", "starting_surface": "Ag₈₀, over 132.9 Å². The slab was cut from the bulk crystal, with 5 atomic layers. The lowest 2 are held at the bulk's places.", "search": "Basin hopping with short anneals, on the learned potentials PET-MAD-XS and PET-MAD-S (1.6), which have no spin, tried 30,512 structures, with the added atoms on the surface, in its bonds and beneath it. From the lowest, 400 more were tried on another learned potential. The lowest structures on like materials and with other added elements were also tried here, first on a learned potential. The surface's own atoms could move, but none was added or lost. A structure didn't count if a molecule had come off, if two like added atoms had bonded, if one lay among the held atoms, or if it stood over 6 Å above the starting top. As that limit had refused lower structures here, a last search of 4,857 more, and then on the other potential, allowed 9 Å. DFT calculated 11 of them and relaxed 5, with PET-MAD-S choosing the optimiser's steps. DFT ranked them without spin, apart from the few that had a search for lower states. The lowest in this cell needn't be the real surface's form, nor one that it can reach.", "known_errors": "This kind's check against measurements passed for structures, and missed for energies and levels. In r²SCAN+rVV10, 25 bond lengths of adatoms on metals, Si and Ge were off by a mean 1.3% (0.03 Å), and the commonest site was right in all 30 layers, though for I on Ni(100) the lowest structure was a rebuilt one, and not the measured overlayer. It overbound H, O, Cl and I on metals by a mean 12% of the bond to the free atom (0.41 eV in 14 cases, against a mark of 8%), and by 28% in the four with a halogen. On those 14, rev-vdW-DF2 erred by 12% and RPBE by 5%. They take the lowest calculated coverage, which can be below the measured one. In r²SCAN+rVV10, eight changes of a work function, ionisation energy or electron affinity were off by a mean 38% (0.51 eV, against a mark of 25%), and 11 of 12 measured signs were right. The largest error was 87% (2.6 eV), for O on diamond, where the search found a rebuilt layer that the real surface needn't have. Against nine measured enthalpies of reactions among main-group gases, the bare electronic energies were off by a mean 2% (0.16 eV) in r²SCAN+rVV10, 8% in RPBE, 5% in rev-vdW-DF2 and 2% in HSE06. Against four of tungsten's fluorides, which also lack spin–orbit coupling, r²SCAN+rVV10 overbound by a mean 7% (0.9 eV). Removal energies haven't been checked against measurements, and aren't etch rates. They can jump by several eV between coverages, with how well the hole heals. Of about 1,600 whose remaining atoms another calculation also reached, a fifth were over 10% lower with the rest in its lowest known form. RPBE's removal energies can be far below the others'. In one test each on Si, TiN and HfO₂, relaxing the slabs in RPBE at its own volume raised them by 1, 5 and 19% (up to 0.65 eV), which closed under a fifth of that difference. A second search, twice as hard and from another seed, ended over 0.05 eV a cell above or below the first in 3 of 78 plain overlayers, and in 33 of 76 rebuilt layers. Those 33 differed by a median 3% of the mean reaction energy (0.04 eV), and four by over 10%. On the same structures and one k-point, VASP differed from our DFT code by a mean 0.7% in both 173 reaction energies (0.01 eV) and 100 removal energies (0.03 eV). Lower structures can still have been missed. A rebuilt layer's shift of levels depends on the structure that its search ended in, which all the methods share. In 76 such layers a second search moved it by a mean 22% (0.24 eV) in r²SCAN+rVV10, and by up to 2 eV, with a change of sign. It moved 78 plain overlayers' shifts by a mean 4%, and seven of those by 0.05 to 0.5 eV.", "lowest_structure_in_r²SCAN+rVV10": "Back bonds broken in the cell: 80. Added atoms that lie beneath a neighbour: 16. Atoms other than H, N, O, S and halogens that lie over 1.2 Å from the starting places that they best match: 16 Ag (up to 5.0 Å; 16 lifted by over 1.5 Å, and at most 4.9). With so many moved, another matching of the atoms could give far fewer broken and new bonds. The added atoms have parted a group of 8 of its own atoms from the rest, so which atom came from where is unsure.", "reaction_energies_eV (negative is downhill)": [{"reaction": "1/2 Br₂(g) → Br(surface)", "mean_from_the_starting_surface": {"r²SCAN+rVV10": -1.42, "RPBE": -0.84, "rev-vdW-DF2": -1.16}, "methods_on_its_sign": "they agree", "mean_from_16_to_24_in_the_cell": {"r²SCAN+rVV10": -1.24, "RPBE": -0.85, "rev-vdW-DF2": -1.03}}, {"reaction": "Br(g) → Br(surface)", "mean_from_the_starting_surface": {"r²SCAN+rVV10": -2.58, "RPBE": -1.95, "rev-vdW-DF2": -2.4}, "methods_on_its_sign": "they agree"}, {"reaction": "HBr(g) → Br(surface) + 1/2 H₂(g)", "mean_from_the_starting_surface": {"r²SCAN+rVV10": -0.89, "RPBE": -0.36, "rev-vdW-DF2": -0.71}, "methods_on_its_sign": "they agree"}], "taking_off_an_atom": {"about": "The energy to take one atom of the surface into the gas, alone or with ligands from within 5 Å. PET-MAD-S ranked up to 12 unlike atoms that have enough within that reach, mostly with only their own and the nearest others, and DFT relaxed what the easiest of those left behind. That had no further search, so each value is an upper bound on its reaction's energy in this cell. A lone atom was taken from a modified site. Bonds and moves are net changes, since a like atom can drop into the hole. Only these products were tried.", "from_this_surface": [{"leaves_as": "Ag(g)", "its_unpaired_electrons_in_r²SCAN+rVV10": 1, "energy_eV": {"r²SCAN+rVV10": 3.97, "RPBE": 2.47, "rev-vdW-DF2": 3.31}, "methods_on_the_sign": "they agree", "bonds_cut": {"Ag–Ag": 2, "Ag–Br": 5}, "net_bonds_gained_by_the_rest": {"Ag–Br": 1}, "atoms_tried": 2, "largest_move_of_the_rest_Å": 0.3}, {"leaves_as": "AgBr(g)", "its_unpaired_electrons_in_r²SCAN+rVV10": 0, "energy_eV": {"r²SCAN+rVV10": 3.21, "RPBE": 0.92, "rev-vdW-DF2": 2.58}, "methods_on_the_sign": "they agree", "bonds_cut": {"Ag–Ag": 2, "Ag–Br": 7}, "net_bonds_gained_by_the_rest": {"Ag–Br": -1}, "its_ligands": "It had 1 of its 1 ligand already.", "atoms_tried": 2, "largest_move_of_the_rest_Å": 3.22}], "from_the_starting_surface": [{"leaves_as": "Ag(g)", "its_unpaired_electrons_in_r²SCAN+rVV10": 1, "energy_eV": {"r²SCAN+rVV10": 3.69, "RPBE": 2.36, "rev-vdW-DF2": 3.23}, "methods_on_the_sign": "they agree", "bonds_cut": {"Ag–Ag": 8}, "atoms_tried": 1, "largest_move_of_the_rest_Å": 0.04}]}, "the_modified_layer": {"about": "All in r²SCAN+rVV10, as means over each group. For the surface's own atoms, two numbers are the values before and after the modification. Bonds are judged by distance. A back bond joins two of the starting surface's atoms, other than H and terminal groups, and counts as broken once it's 25% longer or another atom has gone into it. ICOHP (more negative for a stronger covalent bond, and not a bond energy) and the bond order ICOBI come from our DFT code's own, still provisional projection, and compare only between bonds of the same elements. Bader's charges are left out where their basins are in doubt. Löwdin's depend on the projection, and show only trends.", "added_atoms": [{"atoms": "8 Br, bonded to 5 Ag, with at least one of those over 0.6 Å above it", "height_over_those_Å": 0.89, "Bader_charge_e": -0.42, "Löwdin_charge_e": -0.45, "Br–Ag": {"length_Å": 2.882, "range_Å": [2.8, 3.22], "ICOHP_eV": -0.65, "ICOBI": 0.11}}, {"atoms": "8 Br, bonded to 4 Ag", "height_over_those_Å": 1.4, "Bader_charge_e": -0.46, "Löwdin_charge_e": -0.47, "Br–Ag": {"length_Å": 2.755, "range_Å": [2.69, 2.84], "ICOHP_eV": -0.96, "ICOBI": 0.19}}, {"atoms": "8 Br, bonded to 4 Ag, with at least one of those over 0.6 Å above it", "height_over_those_Å": -1.07, "Bader_charge_e": -0.48, "Löwdin_charge_e": -0.47, "Br–Ag": {"length_Å": 2.786, "range_Å": [2.68, 2.94], "ICOHP_eV": -0.9, "ICOBI": 0.17}}], "lowest_and_highest_added_atom_over_the_starting_top_Å": [-0.07, 5.88], "mean_distance_to_the_nearest_like_added_atom_Å": {"Br": 3.79}, "the_surface's_atoms": [{"atoms": "16 Ag, bonded to 2 Br of the added atoms", "rise_Å": 0.01, "Bader_charge_e": [0.02, 0.19], "change_of_Löwdin_charge_e": 0.17, "back_bonds_an_atom": {"before": 12.0, "kept": 8.0, "broken": 4.0}, "kept_back_bonds": {"to": "Ag", "length_Å": [2.884, 2.883], "ICOHP_eV": [-0.61, -0.59], "ICOBI": [0.084, 0.091]}}, {"atoms": "8 lifted Ag, bonded to 4 Br of the added atoms", "rise_Å": 4.94, "Bader_charge_e": [-0.02, 0.47], "change_of_Löwdin_charge_e": 0.49, "back_bonds_an_atom": {"before": 8.0, "kept": 2.0, "broken": 6.0}, "kept_back_bonds": {"to": "Ag", "length_Å": [2.883, 2.971], "ICOHP_eV": [-0.77, -0.42], "ICOBI": [0.125, 0.066]}}, {"atoms": "8 lifted Ag, bonded to 5 Br of the added atoms", "rise_Å": 3.13, "Bader_charge_e": [-0.02, 0.49], "change_of_Löwdin_charge_e": 0.49, "back_bonds_an_atom": {"before": 8.0, "kept": 2.0, "broken": 6.0}, "kept_back_bonds": {"to": "Ag", "length_Å": [2.883, 2.971], "ICOHP_eV": [-0.77, -0.42], "ICOBI": [0.125, 0.066]}}], "broken_back_bonds_in_the_cell": 80}, "levels_eV": {"work_function_before_and_after": {"r²SCAN+rVV10": [4.28, 6.2], "RPBE": [4.05, 5.8], "rev-vdW-DF2": [4.53, 6.09]}, "its_change": {"r²SCAN+rVV10": 1.92, "RPBE": 1.76, "rev-vdW-DF2": 1.56}}, "other_structures": {"others_that_r²SCAN+rVV10_relaxed_to_within_0.01_to_0.2_eV_a_cell": 0}, "structure": {"about": "Relaxed in r²SCAN+rVV10, in Cartesian Å, and without its 48 deepest atoms.", "cell": [[11.53, 0.0, 0.0], [0.0, 11.53, 0.0], [0.0, 0.0, 28.0]], "added": ["Br 9.57 6.57 16.01", "Br 2.08 4.85 16.01", "Br 3.80 0.81 16.01", "Br 7.84 10.61 16.01", "Br 10.72 1.96 16.01", "Br 6.69 3.69 16.01", "Br 0.92 9.46 16.01", "Br 4.96 7.73 16.01", "Br 1.68 7.47 12.64", "Br 1.18 1.20 12.64", "Br 10.33 4.59 12.64", "Br 7.45 1.70 12.64", "Br 4.06 4.08 12.64", "Br 4.57 10.35 12.64", "Br 6.94 6.96 12.64", "Br 9.83 9.85 12.64", "Br 1.44 10.09 10.05", "Br 4.32 7.21 10.05", "Br 4.32 1.45 10.05", "Br 7.21 4.33 10.05", "Br 7.20 10.09 10.05", "Br 10.08 1.44 10.05", "Br 10.09 7.21 10.05", "Br 1.44 4.32 10.05"], "others": ["Ag 1.77 2.35 15.06", "Ag 7.53 8.11 15.06", "Ag 0.54 6.88 15.06", "Ag 6.30 1.12 15.06", "Ag 9.18 4.00 15.06", "Ag 10.42 11.00 15.06", "Ag 4.65 5.23 15.06", "Ag 3.42 9.76 15.06", "Ag 1.41 4.61 13.26", "Ag 7.17 10.37 13.26", "Ag 4.04 1.47 13.26", "Ag 9.81 7.24 13.26", "Ag 10.06 1.72 13.26", "Ag 6.92 4.36 13.26", "Ag 4.29 7.49 13.26", "Ag 1.16 10.12 13.26", "Ag 8.65 8.65 8.14", "Ag 2.88 2.88 8.14", "Ag 5.77 5.77 8.14", "Ag 0.00 0.00 8.14", "Ag 5.76 11.53 8.14", "Ag 8.65 2.88 8.14", "Ag 11.53 5.76 8.14", "Ag 2.88 8.65 8.14", "Ag 5.77 2.88 8.14", "Ag 5.76 8.65 8.14", "Ag 8.65 11.53 8.14", "Ag 8.65 5.77 8.14", "Ag 0.00 8.65 8.14", "Ag 11.53 2.88 8.14", "Ag 2.88 0.00 8.14", "Ag 2.88 5.76 8.14"]}, "run_times": ["r²SCAN+rVV10 relaxation of the starting surface in our DFT code, with other functionals' single points (80 atoms): 1,541 s on 16 vCPUs (AMD EPYC).", "r²SCAN+rVV10 relaxations of a gas in our DFT code, with other functionals' single points, 6 runs (1 to 2 atoms): 29 to 625 s each on 8 vCPUs (AMD EPYC).", "relaxations with the treatment undone, on the learned potential PET-MAD-S (1.6): 38 s on 32 vCPUs (Intel Xeon).", "r²SCAN+rVV10 relaxations of the surfaces that products leave behind, in our DFT code, with other functionals' single points, 2 runs (79 to 102 atoms): 731 to 4,780 s each on 32 vCPUs (AMD EPYC, Intel Xeon).", "basin hopping on the learned potentials PET-MAD-XS and PET-MAD-S (1.6), 3 runs (104 atoms): 1,497 to 4,336 s each on 16 vCPUs (AMD EPYC).", "random changes to structures, with no calculation, 3 runs: 6 to 7 s each on 4 vCPUs (AMD EPYC, AMD EPYC 9755, Intel Xeon).", "relaxations with a learned potential, and not DFT, 6 runs (104 atoms): 1 to 33 s each on one shared H100.", "r²SCAN+rVV10 relaxations of a coverage's candidates in our DFT code, with other functionals' single points, 2 runs (104 atoms): 3,416 to 4,018 s each on 32 vCPUs (AMD EPYC, AMD EPYC 9755)."]}